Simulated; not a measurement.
{"formula": "Sr2HoRuO6", "space_group": "P2_1/c", "property": "electric field gradients and quadrupole couplings", "method": {"name": "r²SCAN", "program": "our DFT code", "known_error": "In our tests on 74 crystals, none a known magnet or with a U, 83 quadrupole couplings lay typically 10% from the measured ones, but small ones can be far off, and in four salts with nearly degenerate d orbitals Fe's Mössbauer splittings were mostly 1.6 to 3 times too large."}, "notes": ["The gradients are for atoms at rest. Vzz is the tensor's principal value of largest size. A coupling is the size of eQVzz/h, for the isotope's tabulated quadrupole moment Q (Stone, IAEA, INDC(NDS)-0833, 2021). A site's number counts its element's sites in the structure's order.", "The gradients are those of the magnetic state, whose order, uneven filling of the orbitals or slight distortion can give a site a gradient or an asymmetry that the structure's symmetry forbids. Where it makes a site's atoms differ, the largest is given. An NQR line leaves out the hyperfine field of that order, which would split it.", "Any hyperfine field from the 4f moments of Ho is left out.", "The remaining notes are on the crystal's structure and ground state.", "Ho is calculated as trivalent, with its 4f electrons held in the core, so their moment and levels are left out. Its PAW file is pslibrary's, regenerated with an added f projector that was set by agreement with VASP.", "r²SCAN can choose the wrong magnetic order, or give one to a crystal that really has none."], "caution": "Some of these results are doubtful; see the notes after them.", "values": {"sites": {"Sr": {"Vzz_1e21_V_per_m2": -4.26, "asymmetry": 0.5, "isotope": "87Sr", "quadrupole_coupling_size_MHz": 31.4, "highest_NQR_line_MHz": 5.13}, "Ho": {"Vzz_1e21_V_per_m2": null}, "Ru": {"Vzz_1e21_V_per_m2": 0.48, "asymmetry": 0.93, "isotope": "101Ru", "quadrupole_coupling_size_MHz": 5.28, "highest_NQR_line_MHz": 1.41}, "O1": {"Vzz_1e21_V_per_m2": 5.54, "asymmetry": 0.2, "Vzz_axis": "towards a neighbouring Ru", "isotope": "17O", "quadrupole_coupling_size_MHz": 3.43, "highest_NQR_line_MHz": 1.02}, "O2": {"Vzz_1e21_V_per_m2": 5.44, "asymmetry": 0.27, "Vzz_axis": "towards a neighbouring Ru", "isotope": "17O", "quadrupole_coupling_size_MHz": 3.37, "highest_NQR_line_MHz": 0.996}, "O3": {"Vzz_1e21_V_per_m2": 5.59, "asymmetry": 0.3, "Vzz_axis": "towards a neighbouring Ru", "isotope": "17O", "quadrupole_coupling_size_MHz": 3.46, "highest_NQR_line_MHz": 1.02}}}, "structure": {"cell": {"a": 5.757, "b": 5.79, "c": 9.953, "beta": 125.02}, "sites": [["Sr", "4e", 0.2579, 0.0323, 0.7508], ["Ho", "2a", 0, 0, 0], ["Ru", "2d", 0.5, 0, 0.5], ["O", "4e", 0.1955, 0.0161, 0.2659], ["O", "4e", 0.2687, 0.7015, 0.0366], ["O", "4e", 0.3392, 0.2303, 0.038]], "relaxed_in": "r²SCAN", "starting_structure": "a measured one from the Crystallography Open Database"}, "ground_state": {"method": "r²SCAN", "program": "our DFT code", "energy_above_hull_meV_per_atom": 0, "magnetic_order_without_4f_moments": "antiferromagnetic"}, "notes_on_the_results": {"notes": ["In 10²¹ V/m², Vzz comes out as +1.88 (asymmetry 0.56) at Ho. That isn't given as a value, since the 4f electrons are frozen as a round shell, which leaves out their own gradient.", "By Löwdin's projections, O1's p orbital along the axis of Vzz holds 1.55 electrons, and the two across it 1.70 each on average; O2's p orbital along the axis of Vzz holds 1.55 electrons, and the two across it 1.70 each on average; O3's p orbital along the axis of Vzz holds 1.55 electrons, and the two across it 1.70 each on average. These counts move charge from anions to cations, so they compare only between sites with like neighbours, and to about 0.03 electron. In our tests an imbalance of under 0.2 electron followed the gradient poorly.", "Where the asymmetry is near 1, Vzz's sign and axis say little.", "The remaining notes are on the crystal's structure and ground state.", "Without a U, the gap in r²SCAN of a compound with moments on an open d shell can be several times too narrow.", "The ground state leaves out spin–orbit coupling, which is strong on Ru, and can change or remove the moments, and with them the order and any gap."]}, "run_times": {"this_property": ["Our DFT code, r²SCAN single point with electric field gradients (20 atoms, 150 k-points, spin-polarised): 39 s on 16 vCPUs (AMD EPYC).", "Our DFT code, r²SCAN single point (20 atoms, 150 k-points, spin-polarised): 41 s on 16 vCPUs (AMD EPYC).", "Together these used 21 vCPU-minutes."]}}